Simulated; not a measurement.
{"formula": "Zr3Fe2Ir", "space_group": "P4/mmm", "property": "plasma frequency and Fermi velocity", "method": {"name": "r²SCAN", "program": "The DFT code and BoltzTraP2 26.3.1", "known_error": "In our tests on 28 metals, its plasma frequencies missed the measured ones by 13% in the median and were mostly too high, most of all in the magnets Fe and FeSn, at 1.7 and 2.6 times the measured."}, "notes": ["BoltzTraP2 interpolated the bands from 480 irreducible k-points. The sums over the Fermi surface are at 300 K, without spin–orbit coupling. The plasma frequency is Drude's, unscreened. All electrons are taken to have one mean free path λ, which isn't calculated. Correlations that make electrons heavier are left out.", "These are the figures of the magnetic order that is given, and can change much with that order.", "The remaining notes are on the crystal's structure and ground state.", "r²SCAN puts the magnetic metals Cr, Fe and Co too low in energy beside many of their compounds, so one that has been made can seem unstable, most of all where that element is among its competing phases.", "r²SCAN can give a metal moments that are too large, or that the real one lacks, and can choose the wrong order."], "structure": {"cell": {"a": 3.223, "c": 9.765}, "sites": [["Zr", "1a", 0, 0, 0], ["Zr", "2g", 0, 0, 0.3251], ["Fe", "2h", 0.5, 0.5, 0.1691], ["Ir", "1d", 0.5, 0.5, 0.5]], "relaxed_in": "r²SCAN", "starting_structure": "a guess, made by putting other elements into a known structure and scaling its cell"}, "values": {"plasma_frequency_eV": 4.06, "rms_fermi_velocity_1e5_m_per_s": 4.27, "resistivity_times_mean_free_path_1e-16_ohm_m2": 14.7, "lowest_plasma_frequency_eV": 3.9, "highest_plasma_frequency_eV": 4.14, "resistivity_times_mean_free_path_along_best_axis_1e-16_ohm_m2": 13.6, "resistivity_times_mean_free_path_along_worst_axis_1e-16_ohm_m2": 17.4, "spin_polarisation_of_current_percent": 49}, "ground_state": {"method": "r²SCAN", "program": "dft", "energy_above_hull_meV_per_atom": 128, "magnetic_order": "ferrimagnetic"}, "notes_on_the_results": {"notes": ["The plasma frequency is 4.14 eV in the ab plane and 3.90 along c, with a root mean square of 4.06.", "The resistivity times λ is 13.6 × 10⁻¹⁶ Ω m² in the ab plane and 17.4 along c, with a harmonic mean of 14.7.", "The mean plasma frequency is 3.50 eV for the majority spin and 2.06 eV for the minority spin, which add in squares. In these sums the two spins have 0.31 and 0.27 states per eV and atom, with root-mean-square velocities of 5.04 and 3.17 × 10⁵ m/s. With one relaxation time, the current's spin polarisation is 49%, in favour of the majority spin."]}, "run_times": {"this_property": ["r²SCAN single point with band energies, 5 runs (6 atoms, 968 k-points, spin-polarised): from 12 s (bands at 84 k-points) to 18 s (bands at 320 k-points) on 16 vCPUs (AMD EPYC), summing to 75 s.", "BoltzTraP2, band interpolation and Boltzmann transport, 3 runs (6 atoms): from 11 s (13 bands, 198 irreducible k-points) to 15 s (14 bands, 480 irreducible k-points) on 4 vCPUs (AMD EPYC), summing to 38 s.", "Together these used 23 vCPU-minutes."]}}